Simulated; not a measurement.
{"formula": "HoOs2Si2", "space_group": "I4/mmm", "property": "orbital make-up of the electronic states", "method": {"name": "r²SCAN, with Löwdin's projections of the states", "program": "our DFT code", "known_error": "In our tests on 61 crystals, our DFT code and VASP agreed within 0.05 eV on a centre and 1 point on a share nine times in ten, but another choice of orbitals often changes a share by 10 to 60% of itself, and typically moves a centre by 0.1 eV, or by 0.3 for an early metal's d and 0.7 for a metal's p."}, "notes": ["Our DFT code projects the states on free atoms' orbitals, made orthogonal by Löwdin's method, and our own script averages over energy, so counts and shares are approximate.", "A shell's centre is the mean energy of the middle 80% of its filled states, over all its element's atoms, and its marks are the means around their 10% and 90% points. Its count includes its share of the bonds, so a formally empty shell has one too.", "Energies are from the Fermi level, and states are counted down to −12 eV, or −17 for Ho 5d and Si 3p. A shell may have gaps between its marks, so its centre is a mean and needn't be a level. Weight in a distant band can pull a mark far out, and the centre too.", "Densities of states are of both spins, and are converged to about 5%, except beside narrow peaks and in dips. Those at the Fermi level are averaged over about 0.1 eV, so beside a steep edge they take in its tail.", "The rest of the states lies in shells that aren't named, such as most elements' outer s, or in no orbital, as between the atoms. Most metals' empty p shells aren't projected on, so their neighbours' counts and shares take in part of that weight.", "The d shell of Ho is wide enough to take in part of the neighbours' states, so its weight in the filled states and at the Fermi level can be too high.", "These states are calculated without spin–orbit coupling, which would split Os 5d.", "The remaining notes are on the crystal's structure and ground state.", "Ho is calculated as trivalent, with its 4f electrons held in the core, so their moment and levels are left out. Its PAW file is pslibrary's, regenerated with an added f projector that was set by agreement with VASP.", "The ground state's values with spin–orbit coupling are our DFT code's without it, plus the changes that VASP finds in r²SCAN, since our DFT code can't add it with our PAW files that hold 4f electrons in the core."], "structure": {"cell": {"a": 4.154, "c": 9.572}, "sites": [["Ho", "2a", 0, 0, 0], ["Os", "4d", 0, 0.5, 0.25], ["Si", "4e", 0, 0, 0.3714]], "relaxed_in": "r²SCAN", "starting_structure": "a measured one from the Crystallography Open Database"}, "values": {"filled_shells": {"Ho 5d": {"electrons_per_atom": 2.1, "centre_eV": -2.95, "lower_mark_eV": -8.0, "upper_mark_eV": -0.3}, "Os 5d": {"electrons_per_atom": 7.3, "centre_eV": -2.71, "lower_mark_eV": -5.6, "upper_mark_eV": -0.7}, "Si 3p": {"electrons_per_atom": 2.8, "centre_eV": -4.04, "lower_mark_eV": -6.9, "upper_mark_eV": -1.5}}, "states_at_the_fermi_level_per_eV_per_atom": 0.51, "mean_states_per_eV_per_atom_in_ranges_from_the_fermi_level": {"−1.5 to 0 eV": 0.74, "−0.3 to 0 eV": 0.68, "0 to 0.3 eV": 0.44, "0 to 1.5 eV": 0.31}, "shares_at_the_fermi_level_percent": {"Os 5d": 55, "Ho 5d": 22, "Si 3p": 11, "the rest": 12}, "states_at_the_fermi_level_per_eV_per_atom_of_its_element": {"Ho 5d": 0.56, "Os 5d": 0.7, "Si 3p": 0.14}}, "ground_state": {"method": "r²SCAN", "program": "our DFT code", "energy_above_hull_meV_per_atom": 0, "magnetic_order_without_4f_moments": "none"}, "notes_on_the_results": {"notes": ["Within 1.5 eV of the Fermi level the density of states, per eV and atom and averaged over about 0.1 eV, is highest (0.95) at −1.30 eV. It stays above half of that from −2.83 to +0.08 eV. Within 1.5 eV of the Fermi level it is lowest (0.23) at +1.00 eV."]}, "run_times": {"this_property": ["Our DFT code, r²SCAN single point with density of states (5 atoms, 9×9×9 k-mesh, 17×17×17 k-mesh for the density of states): 24 s on 4 vCPUs (AMD EPYC)."]}}